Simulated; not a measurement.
{"formula": "Ba3InGa2O8", "space_group": "C2/m", "property": "refractive index and optical absorption", "method": {"name": "r²SCAN by independent particles, moved to HSE06's gap, without excitons, local fields, phonons or spin–orbit coupling", "program": "dft", "known_error": "We have no test on magnets, and in our tests on 54 other crystals with direct gaps over 1.2 eV, it missed the refractive index measured below the gap by 3% on average."}, "notes": ["In a magnet one shift for all transitions is crude, and those within an ion's own shell, which colour many such crystals, are missing.", "Spin–orbit coupling, which is left out, may change the gap and this spectrum.", "The onsets share the error of HSE06's gap. We have no test on such magnets, and in our tests on 44 magnetic insulators of 3d metals HSE06 missed the measured gap by 0.7 eV on average.", "Coordinates of k are in the reciprocal axes of the conventional cell.", "The remaining notes are on the crystal's structure and ground state.", "Where the moments lie on non-metals, the gap in r²SCAN can be far narrower than a hybrid functional's.", "r²SCAN can choose the wrong magnetic order, or give one to a crystal that really has none."], "caution": "The crystal's structure or ground state is in some doubt; see the notes after the results.", "structure": {"cell": {"a": 10.165, "b": 5.835, "c": 7.467, "beta": 93.72}, "sites": [["Ba", "2a", 0, 0, 0], ["Ba", "4i", 0.3334, 0, 0.3398], ["In", "2c", 0, 0, 0.5], ["Ga", "4i", 0.3388, 0, 0.7707], ["O", "4i", 0.1597, 0, 0.7173], ["O", "4i", 0.3868, 0, 0.0111], ["O", "8j", 0.0951, 0.2473, 0.3404]], "relaxed_in": "r²SCAN", "starting_structure": "a calculated one from the Alexandria database"}, "values": {"refractive_index_at_long_wavelengths": 1.93, "electronic_permittivity": 3.73, "refractive_index_at_589_nm": 2.03, "refractive_index_at_589_nm_by_polarisation": {"along b": 1.88, "at 6° from c": 1.97, "nearly perpendicular to the bc plane": 2.21}, "birefringence_at_long_wavelengths": 0.202, "birefringence_at_589_nm": 0.337, "abbe_number": null, "onset_of_direct_absorption_at_1_per_μm_eV": 2.74, "onset_above_band_gap_eV": 0.26, "onset_of_direct_absorption_at_10_per_μm_eV": 2.9, "direct_absorption_at_589_nm_per_μm": 0, "efficiency_of_an_ideal_solar_cell_0.5_μm_thick_by_direct_absorption_percent": 7.9}, "ground_state": {"method": "r²SCAN", "program": "dft", "energy_above_hull_meV_per_atom": 73, "magnetic_order": "ferromagnetic", "kind_of_order_is_decided_in_this_method": false}, "notes_on_the_results": {"notes": ["Every transition is moved up by 1.25 eV, which makes the least direct gap 2.53 eV, as in HSE06. The band gap in HSE06 is 2.48 eV, and without phonons nothing is absorbed between the two.", "The transition across r²SCAN's least direct gap, at a point near k = (0.75, 0, −0.26), is forbidden or nearly so: its Kane energy 2|p|²/m is under 0.01 eV. No transition at that point up to 3.0 eV higher has a mean Kane energy of 1 eV.", "Some polarisation reaches 1 per μm at 2.73 eV, and at 2.81 eV all of them do, a spread of 0.08 eV. The first polarisation lies at 19° from a and the last along b, 90° apart.", "Up to 10 eV, the mean ε₂, smoothed by 0.1 eV, has peaks of 2.2 at 3.3 eV and 4.0 at 8.3 eV.", "The mean index rises by 0.1380 from 656 to 486 nm, for an Abbe number of 7.4, which doesn't count, since the crystal absorbs at or near those wavelengths.", "Sunlight (AM1.5G) offers 6.5 mA/cm² above the band gap of 2.48 eV, of which a film 500 nm thick on a mirror, with no reflection at its front, absorbs 4.0 by direct transitions. With only the radiative loss of a perfect absorber with that gap, a film's efficiency would be 7.9%.", "The remaining notes are on the crystal's structure and ground state.", "The crystal's relaxation began in space group P-3m1 with 14 atoms in the primitive cell, and didn't keep that symmetry.", "The magnetic order is undecided, since the lowest states are too close to rank with confidence.", "The gap depends on the order: in r²SCAN and on the same k-points, another state, with opposed spins and no net moment, has a gap that is 0.09 eV wider."]}, "run_times": {"this_property": ["HSE06 single point with band energies (14 atoms, 36 k-points, bands at 6 k-points, spin-polarised): 35 s on 16 vCPUs (AMD EPYC).", "r²SCAN single point with independent-particle optics (14 atoms, 180 k-points, 90-point k-mesh for the optics, 120 bands, k·p interpolation between the k-points, spin-polarised): 39 s on 16 vCPUs (AMD EPYC).", "r²SCAN single point with independent-particle optics (14 atoms, 180 k-points, 1 k-point for the optics, 34 empty bands, spin-polarised): 28 s on 16 vCPUs (AMD EPYC).", "Together these used 27 vCPU-minutes."]}}